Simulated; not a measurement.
{"formula": "Mg2NiZn2", "space_group": "C2/c", "property": "electric field gradients and quadrupole couplings", "method": {"name": "r²SCAN", "program": "our DFT code", "known_error": "In our tests on 74 crystals, 83 quadrupole couplings of various elements lay typically 10% from the measured ones, and within 25% four times in five, though small ones can be far off."}, "notes": ["The gradients are for atoms at rest. Vzz is the tensor's principal value of largest size. A coupling is the size of eQVzz/h, for the isotope's tabulated quadrupole moment Q (Stone, IAEA, INDC(NDS)-0833, 2021).", "The gradient at Ni is less sure than the known error says. In our repeats of gradients over 0.3 × 10²¹ V/m² that passed our other checks, our DFT code's and VASP's sizes differed by over a quarter at 17 of 48 sites of Ni and 12 of 44 of Ir, against 4% of all others."], "caution": "Some of these results are doubtful; see the notes after them.", "structure": {"cell": {"a": 8.969, "b": 5.266, "c": 6.968, "beta": 106.36}, "sites": [["Mg", "8f", 0.1558, 0.1165, 0.1398], ["Ni", "4e", 0, 0.7051, 0.25], ["Zn", "8f", 0.1206, 0.3737, 0.4848]], "relaxed_in": "r²SCAN", "starting_structure": "a calculated one from the Alexandria database"}, "values": {"sites": {"Mg": {"Vzz_1e21_V_per_m2": 0.54, "asymmetry": 0.56, "isotope": "25Mg", "quadrupole_coupling_size_MHz": 2.6, "highest_NQR_line_MHz": 0.739}, "Ni": {"Vzz_1e21_V_per_m2": 0.96, "asymmetry": 0.75, "isotope": "61Ni", "quadrupole_coupling_size_MHz": 3.75, "highest_NQR_line_MHz": 2.04}, "Zn": {"Vzz_1e21_V_per_m2": 6.34, "asymmetry": 0.38, "Vzz_axis": "at 84° to its shortest bond (to Ni)", "isotope": "67Zn", "quadrupole_coupling_size_MHz": 18.7, "highest_NQR_line_MHz": 5.47}}}, "ground_state": {"method": "r²SCAN", "program": "our DFT code", "energy_above_hull_meV_per_atom": 99, "magnetic_order": "none"}, "notes_on_the_results": {"notes": ["At Mg and Ni, a coarser mesh of k-points may change the gradient by up to a quarter, or by 0.04 × 10²¹ V/m² where it is small."]}, "run_times": {"this_property": ["Our DFT code, r²SCAN single point with electric field gradients, 2 runs (10 atoms): 17 s (1,152 k-points) and 30 s (2,376 k-points) on 16 vCPUs (AMD EPYC)."]}}